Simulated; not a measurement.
{"formula": "BaHfS3", "space_group": "C2/m", "property": "spin–orbit splittings at the band edges", "method": {"name": "r²SCAN with spin–orbit coupling", "program": "dft", "known_error": "In our tests on 11 semiconductors with no atom heavier than tellurium, r²SCAN's split-off energies were typically 5% under the measured ones (in Carrier and Wei, arXiv:cond-mat/0403409), while its gaps are usually too narrow, and its spin splittings have had only one test against measurement (Sakano et al., arXiv:1205.3005)."}, "notes": ["The bands, and so the gap, were made self-consistent with spin–orbit coupling, with no atom moved.", "The crystal has an inversion, which with time reversal keeps every level twofold, so no band's spins are split."], "caution": "The crystal's structure or ground state is in some doubt; see the notes after the results.", "values": {"r²SCAN_gap_without_the_coupling_eV": 0.65, "r²SCAN_gap_with_the_coupling_eV": 0.61, "valence_top_at": "Γ", "conduction_bottom_at": "Γ", "valence_spin_splitting_meV": 0, "valence_spin_splitting_coefficient_α_eV_Å": 0, "conduction_spin_splitting_meV": 0, "conduction_spin_splitting_coefficient_α_eV_Å": 0}, "structure": {"cell": {"a": 11.922, "b": 6.859, "c": 6.261, "beta": 100.09}, "sites": [["Ba", "4i", 0.3351, 0, 0.2646], ["Hf", "2a", 0, 0, 0], ["Hf", "2c", 0, 0, 0.5], ["S", "4i", 0.1699, 0, 0.8082], ["S", "8j", 0.0859, 0.2513, 0.2802]], "relaxed_in": "r²SCAN+rVV10", "starting_structure": "a calculated one from the Alexandria database"}, "ground_state": {"method": "r²SCAN+rVV10", "program": "dft", "energy_above_hull_meV_per_atom": 51, "magnetic_order": "none"}, "notes_on_the_results": {"notes": ["Without the coupling, neither edge is a threefold level that lies clear of the other bands, so no split-off energy is given.", "The remaining notes are on the crystal's structure and ground state.", "The crystal lies 51 meV per atom above another structure of this formula, one from the Materials Project in space group Pnma.", "At its size, the gap in r²SCAN+rVV10 is typically 20 to 40% too narrow, by our tests, and can be under half the real one."]}, "run_times": {"this_property": ["r²SCAN single point, 2 runs (10 atoms): 14 s (48 k-points) and 35 s (180 k-points) on 4 vCPUs (Intel Xeon).", "r²SCAN single point with band energies (10 atoms, 96 k-points, bands at 150 k-points): 18 s on 16 vCPUs (Intel Xeon).", "r²SCAN single point with band energies (10 atoms, 96 k-points, bands at 16 k-points): 25 s on 4 vCPUs (Intel Xeon).", "r²SCAN+SOC single point with band energies (10 atoms, 72 k-points, with a search for the band edges over many further k-points): 15 s on 16 vCPUs (Intel Xeon).", "Together these used 14 vCPU-minutes."]}}